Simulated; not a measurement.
{"material": "Im-3m Ir₃Ge₇(100) on P6₃/mmc C(0001)", "family": "joints between two conductors", "design": {"substrate": "C P6_3/mmc", "film": "Ir3Ge7", "fit": 1}, "method": "One abrupt interface between two stoichiometric slabs in vacuum, at 0 K, with the film strained to the substrate. Indices are on the axes of each space group's standard setting. Each crystal was relaxed beforehand in r²SCAN+rVV10 in VASP. The learned potential PET-MAD ranked its faces and endings, and with D3 chose the arrangement, and but for magnetic metals and some other magnets set the film's thinning and inner displacements and each slab's far face, which DFT holds as they are. r²SCAN+rVV10 in our DFT code (PAW, 480 eV, dipole correction) relaxed up to 6 Å on each side of the interface, and the same atoms of each slab alone, for up to three pairs of endings. The values are those of the pair with the highest work of separation less the cost of its two cuts, which is the potential's less what the bare slabs gain in DFT.", "check_against_measurements": {"summary": "The works were compared with published values for 30 pairs. The 6 pairs of solid elements, whose values rest on estimated surface energies, were 0.27 J/m² off (root mean square), but the 24 of a metal on a carbide, nitride or boride, mostly measured as liquid drops and then raised by 28% (the median by which the solid metals' calculated surface energies exceed their liquids' measured surface tensions), were 1.3 J/m² too high on average, and their differences hardly beat predicting none (1.15 against 1.26 J/m²). The work functions of 41 faces, nearly all of elements, were 0.31 eV off, and 0.11 eV too low on average. Works between other compounds, and the distance, are unchecked. About a fifth of the library was added after this comparison: most of its magnets, ordered alloys and semimetals, every crystal of over 24 atoms, and those with Pr, Nd or a noble gas.", "properties": {"work of separation": {"bar": "missed, with an error in a change of 1.18 J/m², against a bar of 0.45 and 1.44 for predicting no change", "least_change_taken_as_resolved": "1.45 J/m²"}, "contact potential": {"bar": "missed, with an error in a change of 0.41 eV, against a bar of 0.30 and 0.82 for predicting no change", "least_change_taken_as_resolved": "0.45 eV"}}}, "warnings": ["Nothing tests how far the two crystals would react in time, or whether this interface could be grown. Other faces, endings or oxygen contents can give very different values."], "caution": "Some of these results are doubtful; see the notes after them.", "substrate": {"formula": "C", "space_group": "P6_3/mmc", "lattice_lengths_A": [2.456, 2.456, 6.64], "face": "(0001)", "cells_in_the_ending": 1, "outer_planes_before_relaxing": "C₂, C₂ at 3.3 Å", "bare_work_function_eV": 4.29}, "film": {"formula": "Ir3Ge7", "space_group": "Im-3m", "lattice_lengths_A": [8.674, 8.674, 8.674], "face": "(100)", "cells_in_the_ending": 1, "outer_planes_before_relaxing": "IrGe₄, Ir₄Ge₄ at 1.5 Å, IrGe₄ at 2.9 Å", "on_the_relaxed_bare_face": "each element's outermost atom lies at a depth of 0.0 Å for Ge and 0.5 Å for Ir", "note": "The lattice lengths are the unstrained crystal's, and the bare levels the strained film's.", "bare_work_function_eV": 4.62}, "fit": "1 cell of Ir₃Ge₇(100) on 15 of C(0001), with [010] along [7-5-20], in 78.4 Å² and 180 atoms; the film is strained by +4.0% and +0.1% in the plane and −1.3% along its normal", "values": {"work_of_separation_J_per_m2": 0.32, "shortest_distance_across_A": 2.33, "contact_potential_eV": 0.33}, "standard_errors": {"work_of_separation_J_per_m2": 0.01, "contact_potential_eV": 0.29, "shortest_distance_across_A": 0.45}, "definitions": {"work_of_separation_J_per_m2": "The energy to part the interface into two relaxed slabs, with the film still strained.", "shortest_distance_across_A": "The shortest distance between an atom of the substrate and one of the film.", "contact_potential_eV": "The film's work function less the substrate's, on the bare faces that join.", "standard_errors": "Rough allowances for tied endings, a field in a slab, charge in r²SCAN's bands or a semimetal's gap on the k-mesh. They aren't statistical, and leave out the method's own error."}, "search": ["the learned potential PET-MAD, with D3's dispersion, relaxed 30 placings of 3 pairs of endings, and has a work of separation of 0.19 J/m² for this one", "C ends, before relaxing and in one cell of its face, in C₂, C₂ at 3.3 Å", "Ir₃Ge₇ ends, before relaxing and in one cell of its face, in IrGe₄, Ir₄Ge₄ at 1.5 Å, IrGe₄ at 2.9 Å"], "other_endings": ["in the same DFT with Ir₃Ge₇ ending in Ge, IrGe₄ at 0.7 Å, Ir₄Ge₄ at 2.2 Å (the cut goes through a plane of Ge₂, and leaves it partly filled, with Ge), which ranks 0.00 J/m² behind: contact potential +0.26 eV and work of separation 0.31 J/m², with a bare work function of 4.55 eV for Ir₃Ge₇ and Ge–C nearest across (its joined cell's furthest atom, of Ge, moved 2.28 Å; less sure, for a rearranged joined cell and a rearranged bare slab)", "in the same DFT with Ir₃Ge₇ ending in Ge₂, IrGe₄ at 0.7 Å, Ir₄Ge₄ at 2.2 Å, which ranks 0.03 J/m² behind: contact potential +0.62 eV and work of separation 0.29 J/m², with a bare work function of 4.91 eV for Ir₃Ge₇ and Ge–C nearest across (its joined cell's furthest atom, of Ge, moved 0.87 Å)", "another pair of endings ties with the first, in this ranking or in the potential's alone, so its values could have come first"], "bonding": "shortest distance across 2.33 Å (Ir–C, the film's atom first); contacts within 1.17 times their covalent radii and 0.7 Å of both atoms' shortest: Ir–C 2.6 per nm² at 2.33 Å", "structure": {"cell_A": [[-2.456, 8.508, 0.0], [-8.596, -2.127, 0.0], [0.0, 0.0, 40.32]], "symbols": "C C C C C C C C C C C C C C C C C C C C C C C C C C C C C C C C C C C C C C C C C C C C C C C C C C C C C C C C C C C C C C C C C C C C C C C C C C C C C C C C C C C C C C C C C C C C C C C C C C C C C C C C C C C C C C C C C C C C C C C C Ge Ge Ge Ge Ge Ge Ir Ir Ir Ir Ir Ge Ge Ge Ge Ir Ge Ge Ge Ge Ge Ge Ge Ge Ge Ge Ir Ir Ir Ir Ir Ge Ge Ge Ge Ir Ge Ge Ge Ge Ge Ge Ge Ge Ge Ge Ir Ir Ir Ir Ir Ge Ge Ge Ge Ir Ge Ge Ge Ge", "substrate_atoms": 120, "positions_from_the_learned_potential_A": [[-7.39, -0.0, 7.44], [-7.39, 1.41, 7.44], [-7.37, -0.0, 10.95], [-6.15, 0.71, 10.95], [-7.37, -0.0, 14.41], [-7.37, 1.41, 14.41], [-7.38, -0.03, 17.9], [-6.15, 0.68, 17.82], [-8.62, 2.12, 7.44], [-8.62, 3.54, 7.44], [-8.6, 2.12, 10.95], [-7.37, 2.83, 10.95], [-8.6, 2.12, 14.42], [-8.6, 3.54, 14.4], [-8.6, 2.09, 17.89], [-7.37, 2.8, 17.79], [-9.84, 4.25, 7.44], [-9.84, 5.67, 7.44], [-9.83, 4.25, 10.95], [-8.6, 4.96, 10.95], [-9.83, 4.25, 14.41], [-9.83, 5.66, 14.4], [-9.83, 4.22, 17.85], [-8.6, 4.93, 17.78], [-4.93, -0.0, 7.44], [-4.93, 1.41, 7.44], [-4.92, -0.0, 10.95], [-3.69, 0.71, 10.95], [-4.92, -0.01, 14.41], [-4.92, 1.41, 14.41], [-4.92, -0.03, 17.83], [-3.69, 0.67, 17.92], [-6.16, 2.12, 7.44], [-6.16, 3.54, 7.44], [-6.15, 2.12, 10.95], [-4.92, 2.83, 10.95], [-6.15, 2.12, 14.4], [-6.14, 3.54, 14.4], [-6.15, 2.1, 17.79], [-4.92, 2.81, 17.8], [-7.39, 4.25, 7.44], [-7.39, 5.67, 7.44], [-7.37, 4.25, 10.95], [-6.15, 4.96, 10.95], [-7.37, 4.25, 14.4], [-7.37, 5.66, 14.39], [-7.37, 4.22, 17.75], [-6.15, 4.93, 17.75], [-8.62, 6.38, 7.44], [-6.16, -0.71, 7.44], [-8.6, 6.38, 10.95], [-7.37, 7.09, 10.95], [-8.6, 6.37, 14.4], [-6.15, -0.72, 14.4], [-8.6, 6.35, 17.78], [-7.38, 7.06, 17.78], [-2.48, -0.0, 7.44], [-2.48, 1.41, 7.44], [-2.46, -0.0, 10.95], [-1.23, 0.71, 10.95], [-2.46, -0.01, 14.42], [-2.46, 1.41, 14.42], [-2.47, -0.04, 18.01], [-1.23, 0.67, 18.22], [-3.7, 2.12, 7.44], [-3.7, 3.54, 7.44], [-3.69, 2.12, 10.95], [-2.46, 2.83, 10.95], [-3.69, 2.11, 14.42], [-3.69, 3.53, 14.41], [-3.69, 2.1, 17.91], [-2.47, 2.82, 18.02], [-4.93, 4.25, 7.44], [-4.93, 5.67, 7.44], [-4.92, 4.25, 10.95], [-3.69, 4.96, 10.95], [-4.92, 4.25, 14.4], [-4.91, 5.66, 14.41], [-4.92, 4.23, 17.79], [-3.69, 4.94, 17.85], [-6.16, 6.38, 7.44], [-3.7, -0.71, 7.44], [-6.15, 6.38, 10.95], [-4.92, 7.09, 10.95], [-6.14, 6.37, 14.41], [-3.69, -0.71, 14.41], [-6.15, 6.35, 17.8], [-4.92, 7.06, 17.9], [-0.02, -0.0, 7.44], [-8.62, -0.71, 7.44], [-2.46, 8.51, 10.95], [-7.37, -1.42, 10.95], [-2.46, 8.5, 14.42], [-8.6, -0.72, 14.42], [-2.45, 8.47, 18.0], [-7.37, -1.45, 17.89], [-1.25, 2.12, 7.44], [-1.25, 3.54, 7.44], [-1.23, 2.12, 10.95], [-8.6, 0.71, 10.95], [-1.23, 2.12, 14.42], [-1.23, 3.54, 14.42], [-1.24, 2.11, 18.21], [-8.6, 0.69, 18.0], [-2.48, 4.25, 7.44], [-2.48, 5.67, 7.44], [-2.46, 4.25, 10.95], [-9.83, 2.83, 10.95], [-2.46, 4.24, 14.42], [-2.46, 5.66, 14.41], [-2.46, 4.23, 17.93], [-9.83, 2.81, 17.9], [-3.7, 6.38, 7.44], [-3.7, 7.79, 7.44], [-3.69, 6.38, 10.95], [-2.46, 7.09, 10.95], [-3.69, 6.37, 14.41], [-3.69, 7.79, 14.42], [-3.69, 6.36, 17.9], [-2.46, 7.06, 17.92], [-5.68, 0.28, 32.87], [-2.6, 5.55, 32.88], [-5.17, 3.53, 32.0], [-8.63, 5.54, 32.0], [-7.85, 2.91, 31.99], [-5.96, 6.16, 31.99], [-1.37, 1.32, 31.38], [-5.28, -1.09, 30.46], [-6.08, 1.66, 30.47], [-9.81, 3.81, 30.47], [-3.99, 5.26, 30.46], [-3.16, 7.49, 31.29], [-2.05, 3.67, 31.19], [-3.74, 0.74, 31.26], [-7.6, -0.21, 31.23], [-1.38, 1.36, 28.92], [-8.8, 5.63, 29.1], [-5.01, 3.44, 29.11], [-5.86, 6.34, 29.17], [-7.94, 2.74, 29.16], [-2.6, 5.61, 28.41], [-5.67, 0.28, 28.41], [-8.17, -1.82, 27.69], [-3.2, 2.4, 27.68], [-2.4, -0.41, 27.65], [-8.95, 1.0, 27.64], [-6.9, 4.55, 27.63], [-2.2, 4.26, 26.25], [-3.01, 6.97, 26.25], [-4.3, 0.62, 26.25], [-7.05, -0.03, 26.25], [-6.28, 2.42, 26.25], [-7.52, 6.67, 26.25], [-9.05, 4.02, 26.25], [-4.75, 5.08, 26.25], [-6.9, 4.55, 24.87], [-3.18, 2.39, 24.78], [-8.19, -1.81, 24.74], [-8.99, 0.91, 24.81], [-2.38, -0.36, 24.84], [-5.68, 0.3, 24.08], [-2.59, 5.61, 24.12], [-5.02, 3.5, 23.49], [-8.75, 5.64, 23.46], [-7.92, 2.7, 23.46], [-5.86, 6.37, 23.45], [-1.44, 1.35, 23.29], [-5.21, -1.07, 22.05], [-6.08, 1.71, 22.06], [-9.75, 3.75, 22.11], [-4.01, 5.35, 22.11], [-3.26, 7.74, 21.75], [-1.81, 3.47, 21.75], [-3.47, 0.71, 21.58], [-7.58, -0.09, 21.26], [-1.21, 1.37, 20.55], [-9.22, 5.83, 20.77], [-4.43, 3.21, 20.86], [-6.2, 5.73, 20.89], [-7.5, 3.46, 20.94]], "relaxed_positions_A": [[-7.39, -0.0, 7.44], [-7.39, 1.41, 7.44], [-7.37, -0.0, 10.95], [-6.15, 0.71, 10.95], [-7.49, -0.0, 14.28], [-7.48, 1.42, 14.26], [-7.4, -0.03, 17.67], [-6.18, 0.68, 17.57], [-8.62, 2.12, 7.44], [-8.62, 3.54, 7.44], [-8.6, 2.12, 10.95], [-7.37, 2.83, 10.95], [-8.71, 2.13, 14.26], [-8.71, 3.54, 14.25], [-8.63, 2.09, 17.6], [-7.4, 2.8, 17.47], [-9.84, 4.25, 7.44], [-9.84, 5.67, 7.44], [-9.83, 4.25, 10.95], [-8.6, 4.96, 10.95], [-9.94, 4.25, 14.26], [-9.94, 5.67, 14.27], [-9.86, 4.22, 17.56], [-8.63, 4.93, 17.47], [-4.93, -0.0, 7.44], [-4.93, 1.41, 7.44], [-4.92, -0.0, 10.95], [-3.69, 0.71, 10.95], [-5.03, -0.0, 14.26], [-5.03, 1.41, 14.26], [-4.95, -0.03, 17.57], [-3.72, 0.68, 17.67], [-6.16, 2.12, 7.44], [-6.16, 3.54, 7.44], [-6.15, 2.12, 10.95], [-4.92, 2.83, 10.95], [-6.26, 2.13, 14.25], [-6.26, 3.54, 14.24], [-6.17, 2.1, 17.5], [-4.94, 2.81, 17.51], [-7.39, 4.25, 7.44], [-7.39, 5.67, 7.44], [-7.37, 4.25, 10.95], [-6.15, 4.96, 10.95], [-7.49, 4.25, 14.24], [-7.48, 5.67, 14.24], [-7.4, 4.22, 17.42], [-6.18, 4.93, 17.43], [-8.62, 6.38, 7.44], [-6.16, -0.71, 7.44], [-8.6, 6.38, 10.95], [-7.37, 7.09, 10.95], [-8.71, 6.38, 14.26], [-6.25, -0.71, 14.26], [-8.64, 6.35, 17.51], [-7.41, 7.06, 17.5], [-2.48, -0.0, 7.44], [-2.48, 1.41, 7.44], [-2.46, -0.0, 10.95], [-1.23, 0.71, 10.95], [-2.57, -0.0, 14.28], [-2.57, 1.42, 14.29], [-2.5, -0.04, 17.77], [-1.26, 0.66, 18.02], [-3.7, 2.12, 7.44], [-3.7, 3.54, 7.44], [-3.69, 2.12, 10.95], [-2.46, 2.83, 10.95], [-3.8, 2.13, 14.27], [-3.8, 3.54, 14.26], [-3.72, 2.1, 17.66], [-2.5, 2.81, 17.78], [-4.93, 4.25, 7.44], [-4.93, 5.67, 7.44], [-4.92, 4.25, 10.95], [-3.69, 4.96, 10.95], [-5.03, 4.25, 14.24], [-5.03, 5.67, 14.25], [-4.95, 4.23, 17.48], [-3.72, 4.94, 17.56], [-6.16, 6.38, 7.44], [-3.7, -0.71, 7.44], [-6.15, 6.38, 10.95], [-4.92, 7.09, 10.95], [-6.26, 6.38, 14.25], [-3.8, -0.71, 14.26], [-6.18, 6.35, 17.48], [-4.95, 7.07, 17.61], [-0.02, -0.0, 7.44], [-8.62, -0.71, 7.44], [-2.46, 8.51, 10.95], [-7.37, -1.42, 10.95], [-2.57, 8.51, 14.29], [-8.71, -0.71, 14.29], [-2.48, 8.47, 17.79], [-7.4, -1.45, 17.67], [-1.25, 2.12, 7.44], [-1.25, 3.54, 7.44], [-1.23, 2.12, 10.95], [-8.6, 0.71, 10.95], [-1.35, 2.13, 14.29], [-1.34, 3.54, 14.28], [-1.26, 2.11, 18.02], [-8.62, 0.69, 17.77], [-2.48, 4.25, 7.44], [-2.48, 5.67, 7.44], [-2.46, 4.25, 10.95], [-9.83, 2.83, 10.95], [-2.57, 4.25, 14.27], [-2.57, 5.67, 14.27], [-2.49, 4.22, 17.65], [-9.86, 2.8, 17.61], [-3.7, 6.38, 7.44], [-3.7, 7.79, 7.44], [-3.69, 6.38, 10.95], [-2.46, 7.09, 10.95], [-3.8, 6.38, 14.27], [-3.8, 7.8, 14.28], [-3.72, 6.35, 17.61], [-2.49, 7.06, 17.66], [-5.66, 0.35, 32.64], [-2.58, 5.62, 32.65], [-5.15, 3.6, 31.77], [-8.61, 5.61, 31.77], [-7.83, 2.98, 31.76], [-5.94, 6.23, 31.76], [-1.35, 1.39, 31.15], [-5.26, -1.02, 30.23], [-6.06, 1.73, 30.24], [-9.79, 3.88, 30.24], [-3.97, 5.33, 30.23], [-3.14, 7.56, 31.06], [-2.03, 3.74, 30.96], [-3.72, 0.81, 31.03], [-7.58, -0.14, 31.0], [-1.36, 1.43, 28.69], [-8.78, 5.7, 28.87], [-4.99, 3.51, 28.88], [-5.84, 6.41, 28.94], [-7.92, 2.81, 28.93], [-2.59, 5.68, 28.18], [-5.65, 0.35, 28.18], [-8.15, -1.75, 27.46], [-3.18, 2.47, 27.45], [-2.38, -0.34, 27.42], [-8.93, 1.07, 27.41], [-6.88, 4.62, 27.4], [-2.18, 4.33, 26.02], [-2.99, 7.04, 26.02], [-4.28, 0.69, 26.02], [-7.03, 0.04, 26.02], [-6.26, 2.49, 26.02], [-7.5, 6.74, 26.02], [-9.03, 4.09, 26.02], [-4.73, 5.15, 26.02], [-6.89, 4.62, 24.64], [-3.15, 2.46, 24.53], [-8.17, -1.73, 24.54], [-8.96, 1.01, 24.57], [-2.34, -0.29, 24.57], [-5.65, 0.37, 23.9], [-2.58, 5.68, 23.9], [-5.04, 3.55, 23.24], [-8.76, 5.71, 23.22], [-7.93, 2.82, 23.2], [-5.84, 6.42, 23.2], [-1.35, 1.42, 22.98], [-5.22, -0.96, 21.87], [-6.08, 1.71, 21.87], [-9.82, 3.87, 21.86], [-3.96, 5.35, 21.86], [-3.14, 7.77, 21.45], [-1.89, 3.55, 21.46], [-3.46, 0.84, 21.41], [-7.73, -0.19, 21.4], [-1.27, 1.39, 20.23], [-8.48, 5.56, 20.53], [-4.62, 3.29, 20.62], [-5.91, 6.25, 20.54], [-7.79, 3.0, 20.55]], "largest_force_eV_per_A": 0.098}, "notes_on_the_results": {"warnings": ["C has few states at its Fermi level, which its faces, strain or doping can therefore move, and it's calculated without spin–orbit coupling. On this k-mesh its slab shows a gap of 0.49 eV, within which that level is unsure, and the standard errors allow half of it."]}, "run_times": ["structure search with the learned potential PET-MAD and D3 (180 atoms): 1,011 s on 16 vCPUs (AMD EPYC).", "r²SCAN+rVV10 relaxation of a slab in our DFT code, 9 runs (60 to 180 atoms): 64 to 1,050 s each on 16 vCPUs (AMD EPYC, Intel Xeon).", "r²SCAN+rVV10 single point of a slab in our DFT code, 3 runs (180 atoms): 239 to 449 s each on 60 vCPUs (AMD EPYC, Intel Xeon).", "r²SCAN+rVV10 single point of a slab in our DFT code, 4 runs (60 to 120 atoms): 155 to 201 s each on 16 vCPUs (AMD EPYC, Intel Xeon)."]}